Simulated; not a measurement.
{"formula": "La2Ir3AuGa4", "space_group": "P-4m2", "property": "orbital make-up of the electronic states", "method": {"name": "r²SCAN, with Löwdin's projections of the states", "program": "our DFT code", "known_error": "In our tests on 61 crystals, our DFT code and VASP agreed within 0.05 eV on a centre and 1 point on a share nine times in ten, but another choice of orbitals often changes a share by 10 to 60% of itself, and typically moves a centre by 0.1 eV, or by 0.3 for an early metal's d and 0.7 for a metal's p."}, "notes": ["Our DFT code projects the states on free atoms' orbitals, made orthogonal by Löwdin's method, and our own script averages over energy, so counts and shares are approximate.", "A shell's centre is the mean energy of the middle 80% of its filled states, over all its element's atoms, and its marks are the means around their 10% and 90% points. Its count includes its share of the bonds, so a formally empty shell has one too.", "Energies are from the Fermi level, and states are counted down to −12 eV, or −17 for La 5d, Ga 4s and Ga 4p. A shell may have gaps between its marks, so its centre is a mean and needn't be a level. Weight in a distant band can pull a mark far out, and the centre too.", "Densities of states are of both spins, and are converged to about 5%, except beside narrow peaks and in dips. Those at the Fermi level are averaged over about 0.1 eV, so beside a steep edge they take in its tail.", "The rest of the states lies in shells that aren't named, such as most elements' outer s, or in no orbital, as between the atoms. Most metals' empty p shells aren't projected on, so their neighbours' counts and shares take in part of that weight.", "The d shell of La is wide enough to take in part of the neighbours' states, so its weight in the filled states and at the Fermi level can be too high.", "The f shell of La is empty in the free atom, so its count is mixed in from other states, and its weight in the filled states and at the Fermi level depends much on the projection.", "These states are calculated without spin–orbit coupling, which would split Au 5d and Ir 5d."], "values": {"filled_shells": {"La 5d": {"electrons_per_atom": 2.0, "centre_eV": -2.93, "lower_mark_eV": -7.2, "upper_mark_eV": -0.4}, "La 4f": {"electrons_per_atom": 0.2, "centre_eV": -1.94, "lower_mark_eV": -4.7, "upper_mark_eV": -0.2}, "Ir 5d": {"electrons_per_atom": 8.1, "centre_eV": -2.64, "lower_mark_eV": -4.6, "upper_mark_eV": -1.3}, "Au 5d": {"electrons_per_atom": 9.5, "centre_eV": -5.52, "lower_mark_eV": -6.7, "upper_mark_eV": -3.7}, "Ga 4s": {"electrons_per_atom": 1.2, "centre_eV": -7.01, "lower_mark_eV": -9.1, "upper_mark_eV": -2.3}, "Ga 4p": {"electrons_per_atom": 2.1, "centre_eV": -3.43, "lower_mark_eV": -6.9, "upper_mark_eV": -0.6}}, "states_at_the_fermi_level_per_eV_per_atom": 0.69, "mean_states_per_eV_per_atom_in_ranges_from_the_fermi_level": {"−1.5 to 0 eV": 0.47, "−0.3 to 0 eV": 0.56, "0 to 0.3 eV": 0.8, "0 to 1.5 eV": 0.56}, "shares_at_the_fermi_level_percent": {"Ga 4p": 30, "Ir 5d": 28, "La 5d": 24, "Ga 4s": 4, "La 4f": 3, "Au 5d": 3, "the rest": 8}, "states_at_the_fermi_level_per_eV_per_atom_of_its_element": {"La 5d": 0.81, "La 4f": 0.12, "Ir 5d": 0.65, "Au 5d": 0.18, "Ga 4s": 0.068, "Ga 4p": 0.52}}, "structure": {"cell": {"a": 4.246, "c": 10.695}, "sites": [["La", "2g", 0, 0.5, 0.2573], ["Ir", "1a", 0, 0, 0], ["Ir", "2g", 0, 0.5, 0.6314], ["Au", "1b", 0.5, 0.5, 0], ["Ga", "1c", 0.5, 0.5, 0.5], ["Ga", "1d", 0, 0, 0.5], ["Ga", "2g", 0, 0.5, 0.866]], "relaxed_in": "r²SCAN", "starting_structure": "a calculated one from the Alexandria database"}, "ground_state": {"method": "r²SCAN", "program": "our DFT code", "energy_above_hull_meV_per_atom": 56, "magnetic_order": "none"}, "notes_on_the_results": {"notes": ["Within 1.5 eV of the Fermi level the density of states, per eV and atom and averaged over about 0.1 eV, is highest (0.84) at +0.15 eV. It stays above half of that from −0.88 to +1.18 eV. Within 1.5 eV of the Fermi level it is lowest (0.35) at −1.10 eV."]}, "run_times": {"this_property": ["Our DFT code, r²SCAN single point with density of states (10 atoms, 324 k-points, 1,536-point k-mesh for the density of states): 39 s on 16 vCPUs (AMD EPYC)."]}}